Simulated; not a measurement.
{"formula": "BaAg2SnSe4", "space_group": "I222", "property": "Mössbauer parameters", "of": {"nucleus": "119Sn"}, "method": {"name": "r²SCAN+rVV10", "program": "dft", "known_error": "In our tests its isomer shifts missed 27 measured ones by 0.12 mm/s on average, and its splittings were typically a quarter off, and too large for tin(II)."}, "notes": ["The parameters are for atoms at rest. The splitting has the sign of eQVzz, for the excited nucleus's tabulated quadrupole moment Q of −132 mb (Stone, IAEA, INDC(NDS)-0833, 2021).", "The isomer shift is against CaSnO₃ or SnO₂, from the density at the nucleus by a straight line that is fitted to measured shifts. How well it ranks similar crystals hasn't been tested.", "Spin–orbit coupling is left out, which can move the gradients at and beside Sn. In our tests it moved some heavy elements' by next to nothing, and Bi's in Bi₂Se₃ by over half.", "Where the asymmetry is near 1, the signs and Vzz's axis say little.", "The remaining notes are on the crystal's structure and ground state.", "r²SCAN+rVV10 puts Cu's and Ag's filled d levels too high, so such a compound's gap is typically 0.6 to 1.1 eV too narrow, and can close."], "structure": {"cell": {"a": 7.141, "b": 7.471, "c": 8.331}, "sites": [["Ag", "4i", 0, 0, 0.3207], ["Ba", "2b", 0.5, 0, 0], ["Sn", "2d", 0, 0.5, 0], ["Se", "8k", 0.2051, 0.3021, 0.174]], "relaxed_in": "r²SCAN+rVV10", "starting_structure": "a measured one from the Crystallography Open Database"}, "values": {"sites": {"Sn": {"isomer_shift_mm_per_s": 1.59, "quadrupole_splitting_mm_per_s": 0.08, "Vzz_1e21_V_per_m2": -0.85, "asymmetry": 0.83, "Vzz_axis": "along b"}}}, "ground_state": {"method": "r²SCAN+rVV10", "program": "dft", "energy_above_hull_meV_per_atom": 0, "magnetic_order": "none"}, "notes_on_the_results": {"notes": ["By Löwdin's projections, Sn's valence shell holds 1.25 s and 2.07 p electrons, of which the p orbital along the axis of Vzz holds 0.69 electrons, and the two across it 0.69 each on average. These counts move charge from anions to cations, so they compare only between sites with like neighbours, and to about 0.03 electron. So small an imbalance says little about the gradient. In a few test crystals an s electron was worth about +3.6 mm/s of shift, and a p electron −0.4."]}, "run_times": {"this_property": ["r²SCAN+rVV10 single point with electric field gradients (8 atoms, 192 k-points): 21 s on 4 vCPUs (AMD EPYC).", "r²SCAN+rVV10 single point (8 atoms, 192 k-points): 27 s on 4 vCPUs (AMD EPYC).", "Together these used 3.2 vCPU-minutes."]}}